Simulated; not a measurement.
{"reaction": "BCl2(OiPr) → BCl2(OH) + propene", "what": "Loss of an alkene from OiPr in dichloro(isopropoxy)borane, in the gas", "ligands": {"OiPr": "isopropoxo", "OH": "hydroxo"}, "about": "Each species is calculated as one uncharged molecule in vacuum, in its lowest form found, whatever its form in a real solid, liquid or vapour. Molecules are chosen to fill series, and some have never been made.", "series": ["Loss of an alkene from OiPr in MCl2(OiPr), in the gas", "Loss of an alkene from X in BCl2X, in the gas", "Loss of an alkene from OiPr in B(OiPr)Z2, in the gas"], "method": {"program": "The DFT code, in Gaussian basis sets, with all electrons and scalar relativity (X2C).", "structures": "Shapes, conformers and spins were searched with the learned potential OrbMol-v2. The lowest few of each spin were then relaxed in PBE0-D3(BJ), which also gave the harmonic vibrations. That used x2c-TZVPPall on C and H, and the energies' basis on other atoms.", "energies": "Single points on those structures, each with a search for lower electronic states, in x2c-TZVPPall (quadruple zeta from K on) with added diffuse functions, and with no counterpoise correction. Open shells are unrestricted, and so is a singlet where that lowers it. Each species has the spin that is lowest in ωB97M-V, which is the main method. ωB97M(2) is a double hybrid.", "CCSD(T)": "On restricted Hartree–Fock orbitals, in x2c-TZVPPall, plus MP2's change on going to x2c-QZVPPall with added diffuse functions. Hf to Hg instead have cc-pwCVTZ-PP and cc-pwCVQZ-PP, with core potentials. The valence is correlated, with any shells just under it, and the rest is frozen. It isn't extrapolated to a complete basis.", "thermal_terms": "An ideal gas at 1 bar, of rigid rotors with PBE0-D3(BJ)'s unscaled harmonic vibrations. The entropy of modes under about 100 cm⁻¹ is damped by Grimme's formula. Only one conformer counts, so entropies and free energies of floppy molecules are rough. All the methods share these terms, and the spin–orbit shift.", "charges_and_bond_orders": "Intrinsic charges and spin populations come from the DFT code's own form of intrinsic atomic orbitals, and bond orders are Wiberg–Mayer indices in similar orbitals.", "spin_orbit_coupling": "Only degenerate radicals' first-order lowering is counted, from their PBE0 orbitals, or for a free atom from the DFT code's built-in PBE atom."}, "check_against_measurements": "This kind of step is unchecked, as the check had no such case. On 16 measured enthalpies of reductive elimination (of H2, CH4, SiH4 or a halogen, mostly from groups 13 and 14), ωB97M-V is off by a mean of 11 kJ/mol (3.7%), and passes the marks that were set beforehand.", "check_of_the_search": "Of 139 random reactions that were searched again, with 2.5 times the effort and other random starts, 0 of 263 species and 2 of 32 saddles came out over 4 kJ/mol lower. The largest fall in a barrier was 41 kJ/mol (13%). The reaction enthalpies moved by a mean of 0.1 kJ/mol (0.04%). That leaves out 1 whose repeat hadn't ended.", "products_less_reactants": {"enthalpy_at_298_K_kJ_per_mol": {"ωB97M-V": 69.6, "PBE0-D3(BJ)": 76.6, "r²SCAN-D4": 72.4, "ωB97M(2)": 72.2, "CCSD(T)": 67.0}, "agreement": "The 5 values agree on its sign. They span 10 kJ/mol, or 14% of ωB97M-V's.", "its_parts_kJ_per_mol": {"ωB97M-V electronic energy": 79.6, "spin–orbit shift": 0.0, "PBE0-D3(BJ) zero-point energy": -12.0, "heating to 298 K": 2.0}, "PBE0-D3(BJ)_entropy_at_298_K_J_per_mol_K": 173, "ωB97M-V_Gibbs_energy_at_1_bar_kJ_per_mol": {"298 K": 18, "500 K": -19, "700 K": -55}, "D3(BJ)_dispersion's_part_of_PBE0's_value_kJ_per_mol": 10.4}, "barrier": {"path": "One step, in the reactant's spin, in which a hydrogen moves from the alkyl group's second carbon to the ligand's donor atom, whose bond to that group breaks. No other mechanism was searched, and one may be faster.", "search": "It's the lowest found in 24 tries with the learned potential OrbMol-v2, refined in PBE0-D3(BJ). Only the potential's own saddle, which lies close by, was followed downhill to both sides.", "check_against_measurements": "This kind of step is unchecked, as the check had no such case. A check on 9 measured activation energies (of β-hydride elimination from alkyls of B, Al and Ga, and of the decay of SiH4, Si2H6 and GeH4) missed its marks, as only 5 gave a saddle in PBE0. With ωB97M-V added for such saddles, 9 of the same cases give one, and ωB97M-V is off by a mean of 10 kJ/mol (6.3%), and most on Si2H6, whose saddle lies under its products. Its changes between like molecules are 83% off, and too few are clear for a verdict.", "from_the_separate_reactants_to_the_saddle_without_tunnelling": {"enthalpy_at_298_K_kJ_per_mol": {"ωB97M-V": 226.7, "PBE0-D3(BJ)": 221.4, "r²SCAN-D4": 205.4, "ωB97M(2)": 232.1, "CCSD(T)": 237.0}, "agreement": "The 5 values agree on its sign. They span 32 kJ/mol, or 14% of ωB97M-V's.", "its_parts_kJ_per_mol": {"ωB97M-V electronic energy": 246.6, "spin–orbit shift": 0.0, "PBE0-D3(BJ) zero-point energy": -21.2, "heating to 298 K": 1.4}, "PBE0-D3(BJ)_entropy_at_298_K_J_per_mol_K": 11, "ωB97M-V_Gibbs_energy_at_1_bar_kJ_per_mol": {"298 K": 223, "500 K": 222, "700 K": 220}, "D3(BJ)_dispersion's_part_of_PBE0's_value_kJ_per_mol": 0.1}, "saddle_in_PBE0-D3(BJ)": {"imaginary_wavenumber_cm⁻¹": 1067, "breaking": [{"bond": "C–H", "length_Å": 1.234, "order": 0.53}, {"bond": "O–C", "length_Å": 2.235, "order": 0.22}], "forming": [{"bond": "O–H", "length_Å": 1.472, "order": 0.22}], "moving_hydrogen's_intrinsic_charge_e": 0.34, "centre's_intrinsic_charge_e": 0.33, "atoms_Å": "B 0.000 0.000 0.000; Cl 0.813 1.468 -0.602; Cl 0.919 -1.533 -0.207; C -0.965 -1.576 2.975; C -2.130 -0.944 2.348; C -2.594 0.337 2.658; O -1.165 0.010 0.573; H -0.344 -0.857 3.507; H -0.373 -2.131 2.249; H -1.356 -2.299 3.705; H -2.693 -1.543 1.642; H -2.162 0.841 3.516; H -1.936 0.637 1.658; H -3.621 0.584 2.413"}}, "rates": {"method": "Transition-state theory for this one path, with no tunnelling or recrossing. It's capped where the step or its reverse would outrun the collisions of hard spheres 5 Å across. It's the forward rate alone, in the high-pressure limit, so a small molecule at a reactor's pressure can be far slower, and a surface far faster. The rates aren't checked against measurements, and an error of 10 kJ/mol changes one 8-fold at 300 °C. The methods share their entropies, whose error can be tenfold too, and isn't in the spread.", "200 °C": {"log10_of_the_rate_per_s": {"ωB97M-V": -11.5, "PBE0-D3(BJ)": -10.9, "r²SCAN-D4": -9.2, "ωB97M(2)": -12.1, "CCSD(T)": -12.6}, "spread_across_methods_in_powers_of_ten": 3.5, "in_ωB97M-V": {"set_by": "the saddle", "ΔH_kJ_per_mol": 228, "log10_of_the_prefactor_of_exp(−ΔH/RT)_per_s": 13.6}}, "300 °C": {"log10_of_the_rate_per_s": {"ωB97M-V": -7.1, "PBE0-D3(BJ)": -6.6, "r²SCAN-D4": -5.1, "ωB97M(2)": -7.6, "CCSD(T)": -8.0}, "spread_across_methods_in_powers_of_ten": 2.9, "in_ωB97M-V": {"set_by": "the saddle", "ΔH_kJ_per_mol": 228, "log10_of_the_prefactor_of_exp(−ΔH/RT)_per_s": 13.7}}, "400 °C": {"log10_of_the_rate_per_s": {"ωB97M-V": -4.0, "PBE0-D3(BJ)": -3.5, "r²SCAN-D4": -2.3, "ωB97M(2)": -4.4, "CCSD(T)": -4.8}, "spread_across_methods_in_powers_of_ten": 2.5, "in_ωB97M-V": {"set_by": "the saddle", "ΔH_kJ_per_mol": 228, "log10_of_the_prefactor_of_exp(−ΔH/RT)_per_s": 13.7}}}, "species": [{"species": "BCl2(OiPr)", "name": "dichloro(isopropoxy)borane", "formula": "C3H7BCl2O", "spin": "singlet", "starts_relaxed": {"by the learned potential": 32, "by DFT, until clearly higher": 1}, "in_PBE0-D3(BJ)": {"bonds_to_the_centre": [{"ligand": "Cl", "count": 1, "distances_Å": {"B–Cl": 1.755}, "bond_order": 1.15, "relaxed_force_constant_N_per_m": 345, "ligand's_intrinsic_charge_e": -0.1}, {"ligand": "Cl", "count": 1, "distances_Å": {"B–Cl": 1.765}, "bond_order": 1.12, "relaxed_force_constant_N_per_m": 320, "ligand's_intrinsic_charge_e": -0.12}, {"ligand": "OiPr", "count": 1, "distances_Å": {"B–O": 1.329}, "bond_order": 1.22, "relaxed_force_constant_N_per_m": 697, "ligand's_intrinsic_charge_e": -0.12}], "angles_degrees": {"Cl–B–Cl": [118], "Cl–B–O": [118, 123]}, "centre's_charge_e": {"intrinsic": 0.34, "Bader": 2.18}, "dipole_moment_D": 2.76, "highest_filled_level_eV": -8.82, "orbital_gap_eV": 8.5, "zero_point_energy_kJ_per_mol": 278.4, "entropy_at_298_K_J_per_mol_K": 388, "strongest_harmonic_infrared_bands_[cm⁻¹,km/mol]": [[959, 102], [967, 280], [1364, 281], [1413, 107], [1429, 306]], "atoms_Å": "B 0.000 0.000 0.000; Cl 1.176 1.131 -0.645; Cl -0.218 -1.547 -0.822; C -0.974 -1.344 2.759; C -1.669 -0.466 1.744; C -2.677 0.471 2.364; O -0.686 0.351 1.083; H -0.450 -0.731 3.494; H -0.254 -2.005 2.275; H -1.706 -1.962 3.282; H -2.154 -1.090 0.989; H -2.195 1.113 3.103; H -3.139 1.103 1.605; H -3.462 -0.102 2.861"}}, {"species": "BCl2(OH)", "name": "dichloro(hydroxy)borane", "formula": "HBCl2O", "spin": "singlet", "starts_relaxed": {"by the learned potential": 24, "by DFT, until clearly higher": 3}, "in_PBE0-D3(BJ)": {"bonds_to_the_centre": [{"ligand": "Cl", "count": 1, "distances_Å": {"B–Cl": 1.745}, "bond_order": 1.16, "relaxed_force_constant_N_per_m": 361, "ligand's_intrinsic_charge_e": -0.09}, {"ligand": "Cl", "count": 1, "distances_Å": {"B–Cl": 1.761}, "bond_order": 1.14, "relaxed_force_constant_N_per_m": 332, "ligand's_intrinsic_charge_e": -0.12}, {"ligand": "OH", "count": 1, "distances_Å": {"B–O": 1.341}, "bond_order": 1.2, "relaxed_force_constant_N_per_m": 681, "ligand's_intrinsic_charge_e": -0.16}], "angles_degrees": {"Cl–B–Cl": [120], "Cl–B–O": [119, 121]}, "centre's_charge_e": {"intrinsic": 0.37, "Bader": 2.19}, "dipole_moment_D": 1.74, "highest_filled_level_eV": -9.11, "orbital_gap_eV": 8.61, "zero_point_energy_kJ_per_mol": 57.0, "entropy_at_298_K_J_per_mol_K": 296, "strongest_harmonic_infrared_bands_[cm⁻¹,km/mol]": [[583, 114], [866, 240], [1131, 384], [1378, 293], [3886, 105]], "atoms_Å": "B 0.000 0.000 0.000; Cl 0.398 -1.693 -0.143; Cl -0.412 0.927 -1.440; O 0.016 0.567 1.215; H -0.214 1.499 1.204"}}, {"species": "propene", "name": "propene", "formula": "C3H6", "smiles": "C=CC", "spin": "singlet"}], "run_times": ["search over shapes, conformers and spins, with the learned potential OrbMol-v2, 3 runs (5 to 14 atoms): 16 to 78 s each on 4 vCPUs (AMD EPYC).", "PBE0-D3(BJ) relaxations and vibrations, in the DFT code (14 atoms): 79 s on 8 vCPUs (AMD EPYC).", "single points in four functionals, with PBE0's charges and bond orders, in the DFT code, 2 runs (14 atoms): 77 to 112 s each on 8 vCPUs (AMD EPYC).", "PBE0-D3(BJ) relaxations and vibrations, in the DFT code, 2 runs (5 to 9 atoms): 12 to 49 s each on 4 vCPUs (AMD EPYC).", "single points in four functionals, with PBE0's charges and bond orders, in the DFT code, 2 runs (5 to 9 atoms): 24 to 27 s each on 4 vCPUs (AMD EPYC).", "CCSD(T) in a triple-zeta basis, and MP2 in a quadruple-zeta one, in the DFT code, 2 runs (14 atoms): 97 to 106 s each on 16 vCPUs (AMD EPYC).", "CCSD(T) in a triple-zeta basis, and MP2 in a quadruple-zeta one, in the DFT code, 2 runs (5 to 9 atoms): 7 to 8 s each on 8 vCPUs (AMD EPYC).", "search for the saddle point, with the learned potential OrbMol-v2 (14 atoms): 267 s on 4 vCPUs (AMD EPYC).", "PBE0-D3(BJ) saddle search and vibrations, in the DFT code (14 atoms): 108 s on 8 vCPUs (AMD EPYC)."]}